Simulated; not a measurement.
{"formula": "C36H26Br2N2O8", "space_group": "P-1", "property": "relaxed structure and formation energy", "method": {"name": "r²SCAN+rVV10", "program": "dft", "known_error": "On molecular and organic crystals with hydrogen in our tests, none with a Hubbard U, it put 14 formation energies 0.1 eV per atom below their measured enthalpies, and made volumes 5% too small, on average. Its competing phases and elements may have used any of our builds. Put on one zero, their energies agreed within 0.13 meV per atom in nine of ten, but about one magnetic run in fifty ended in another state."}, "notes": ["The hull is built from a list of measured and predicted phases of these elements, in the same method. Most of those were relaxed by a learned potential and then loosely by DFT, which in a few left the potential's cell as it was.", "The formation energy leaves out zero-point energy, which matters with so much hydrogen, and in our tests those of compounds rich in N–H bonds lay 0.06 to 0.19 eV per atom below their measured enthalpies.", "The cohesive energy is relative to free atoms, and not to free molecules.", "An organic compound can lie far above the hull and still keep, since its bonds change only over high barriers.", "The groups are judged by their atoms' distances, and leave out bonds to metals.", "A label such as C1 counts that element's sites, in the structure's order.", "The formation energy is relative to graphite, H₂ molecules, O₂ molecules, N₂ molecules and solid Br₂.", "Our list of phases has no other structure of this formula, so none was compared.", "In a crystal of molecules, the gap in r²SCAN+rVV10 was typically 35 to 45% narrower than by G₀W₀ in our tests."], "structure": {"cell": {"a": 7.159, "b": 9.937, "c": 11.914, "alpha": 114.6, "beta": 98.8, "gamma": 98.54}, "sites": [["C", "2i", -0.0018, 0.1072, 0.4579], ["C", "2i", 0.0227, 0.3334, 0.1243], ["C", "2i", 0.0438, 0.399, 0.2564], ["C", "2i", 0.1018, 0.818, 0.9509], ["C", "2i", 0.1156, 0.0391, 0.6218], ["C", "2i", 0.1142, 0.1509, 0.5779], ["C", "2i", 0.1215, 0.4176, 0.0724], ["C", "2i", 0.1541, 0.5458, 0.3347], ["C", "2i", 0.1571, 0.8969, 0.0788], ["C", "2i", 0.2329, 0.564, 0.1493], ["C", "2i", 0.2322, 0.0546, 0.7455], ["C", "2i", 0.2251, 0.3165, 0.6465], ["C", "2i", 0.2449, 0.6268, 0.2794], ["C", "2i", 0.2855, 0.0477, 0.1444], ["C", "2i", 0.3264, 0.1265, 0.2775], ["C", "2i", 0.3718, 0.1222, 0.0807], ["C", "2i", 0.4461, 0.2702, 0.3408], ["C", "2i", 0.4897, 0.2661, 0.1488], ["H", "2i", -0.0044, 0.1923, 0.424], ["H", "2i", 0.0302, 0.6663, 0.7028], ["H", "2i", 0.1058, 0.8494, 0.1389], ["H", "2i", 0.1123, 0.3688, 0.9713], ["H", "2i", 0.1654, 0.5967, 0.4362], ["H", "2i", 0.1565, 0.8699, 0.8945], ["H", "2i", 0.264, 0.0753, 0.3317], ["H", "2i", 0.2944, 0.2777, 0.8098], ["H", "2i", 0.3092, 0.6292, 0.1094], ["H", "2i", 0.3466, 0.0701, 0.9782], ["H", "2i", 0.3834, 0.5515, 0.672], ["H", "2i", 0.478, 0.3356, 0.4431], ["H", "2i", 0.4425, 0.6693, 0.8944], ["O", "2i", 0.245, 0.9397, 0.7579], ["O", "2i", 0.252, 0.3836, 0.5796], ["O", "2i", 0.2817, 0.3818, 0.7669], ["O", "2i", 0.3136, 0.1902, 0.8381], ["N", "2i", 0.4747, 0.6631, 0.7237], ["Br", "2i", 0.3872, 0.8309, 0.3829]], "relaxed_in": "r²SCAN+rVV10", "before_relaxation": {"source": "a measured one from the Crystallography Open Database", "space_group": "P-1", "cell": {"a": 7.413, "b": 10.094, "c": 12.181, "alpha": 113.45, "beta": 99.1, "gamma": 101}, "sites": [["C", "2i", 0.0017, 0.1052, 0.4577], ["C", "2i", 0.0166, 0.3322, 0.1298], ["C", "2i", 0.0366, 0.3977, 0.2571], ["C", "2i", 0.1071, 0.8201, 0.9457], ["C", "2i", 0.1141, 0.0394, 0.619], ["C", "2i", 0.1171, 0.1501, 0.5757], ["C", "2i", 0.1179, 0.4193, 0.0822], ["C", "2i", 0.144, 0.5431, 0.3323], ["C", "2i", 0.1568, 0.8958, 0.0689], ["C", "2i", 0.2271, 0.5639, 0.1571], ["C", "2i", 0.2295, 0.0568, 0.7424], ["C", "2i", 0.23, 0.3142, 0.6422], ["C", "2i", 0.2384, 0.626, 0.2824], ["C", "2i", 0.2831, 0.0488, 0.1377], ["C", "2i", 0.3185, 0.1204, 0.2663], ["C", "2i", 0.3732, 0.1299, 0.083], ["C", "2i", 0.4333, 0.2631, 0.3323], ["C", "2i", 0.4869, 0.2729, 0.1535], ["H", "2i", 0.0025, 0.1774, 0.4284], ["H", "2i", 0.0246, 0.6586, 0.708], ["H", "2i", 0.1082, 0.8482, 0.1138], ["H", "2i", 0.1107, 0.378, 0.9978], ["H", "2i", 0.1527, 0.5851, 0.4168], ["H", "2i", 0.1572, 0.8705, 0.903], ["H", "2i", 0.2629, 0.0699, 0.3072], ["H", "2i", 0.2799, 0.2768, 0.7997], ["H", "2i", 0.2933, 0.62, 0.1238], ["H", "2i", 0.3558, 0.0862, 0.9976], ["H", "2i", 0.4094, 0.5732, 0.6801], ["H", "2i", 0.4539, 0.3098, 0.418], ["H", "2i", 0.4555, 0.6733, 0.8845], ["O", "2i", 0.2465, 0.9458, 0.7532], ["O", "2i", 0.2611, 0.3812, 0.5785], ["O", "2i", 0.2861, 0.3782, 0.7594], ["O", "2i", 0.3008, 0.1911, 0.8332], ["N", "2i", 0.4833, 0.663, 0.7235], ["Br", "2i", 0.3808, 0.8279, 0.3849]]}}, "values": {"formation_energy_eV_per_atom": -0.213, "energy_above_hull_meV_per_atom": 239, "cohesive_energy_eV_per_atom": 5.26, "band_gap_eV": 2.14, "gap_is_direct": false, "least_direct_gap_eV": 2.17, "density_g_per_cm3": 1.74, "volume_Å3_per_atom": 10.0, "magnetic_order": "none", "covalent_groups_of_non_metals_per_formula_unit": {"C10H4O8": 1, "C13H11BrN": 2}, "dimensions_of_bonding": 0, "is_polar": false, "nearest_neighbours_Å": {"H–N": 1.06, "H–O": 1.07, "C–H": 1.08, "C–O": 1.23, "C–C": 1.35, "C–Br": 1.9}, "neighbours": {"C1, C3, C4, C7, C8, C9, C10, C15 and C16": "1 H at 1.08 to 1.09 Å and 2 C at 1.35 to 1.45 Å (C–C–C 118 to 128°)", "C2, C5, C6 and C14": "3 C at 1.39 to 1.52 Å", "C11 and C12": "2 O at 1.23 to 1.31 Å (121 to 123° apart) and 1 C at 1.51 to 1.52 Å", "C13": "2 C at 1.39 Å (122° apart) and 1 Br at 1.90 Å", "C17 and C18": "1 H at 1.08 Å, 1 N at 1.34 Å and 1 C at 1.37 Å (N–C–C 120 to 121°)", "H1, H2, H3, H4, H5, H6, H7, H9, H10, H12 and H13": "1 C at 1.08 to 1.09 Å", "H8": "2 O at 1.07 and 1.34 Å (174° apart)", "H11": "1 N at 1.06 Å, facing 1 O at 1.60 Å (N–H···O 173°)", "O1 and O2": "1 C at 1.23 to 1.25 Å", "O3": "1 C at 1.27 Å and 1 H at 1.34 Å", "O4": "1 H at 1.07 Å and 1 C at 1.31 Å", "N": "1 H at 1.06 Å and 2 C at 1.34 Å (C–N–C 121°)", "Br": "1 C at 1.90 Å"}, "lowest_mixture_of_other_formulas": [{"formula": "C", "share_of_atoms": 0.48}, {"formula": "H2O", "space_group": "R-3", "share_of_atoms": 0.324, "formation_energy_eV_per_atom": -1.067, "structure_is_from": "the Materials Project"}, {"formula": "NH4Br", "space_group": "P-43m", "share_of_atoms": 0.162, "formation_energy_eV_per_atom": -0.6, "structure_is_from": "the Materials Project"}, {"formula": "CH4", "space_group": "I-43m", "share_of_atoms": 0.034, "formation_energy_eV_per_atom": -0.258, "structure_is_from": "the Materials Project"}], "energy_above_that_mixture_meV_per_atom": 239}, "measured": ["Measured at 295 K: a = 7.413 Å, b = 10.094 Å, c = 12.181 Å, α = 113.45°, β = 99.10° and γ = 101.00° (Ortega et al., Photochemical & photobiological sciences : Official journal of the European Photochemistry Association and the European Society for Photobiology, 2018; COD 1549323). The relaxed volume is 6.6% smaller. In the measured cell, the relaxed fractional coordinates put every atom but H within 0.13 Å of its measured place, and every H within 0.31 Å. A measured place of H is often rough, above all where it was found with X-rays, which hardly see H and put it too near the atom that it is bonded to."], "notes_on_the_results": {"notes": ["DFT reaches this structure both by itself and after a learned potential has taken the relaxation's first steps. No distortion of lower symmetry was looked for, except any that an order of spins or orbitals brings, so the crystal may be unstable against one.", "Its volume ends 7% smaller than in the measured structure from which it began. The calculation leaves out thermal and zero-point expansion.", "The strongest bonds, judged by their lengths, form separate C₁₃H₁₁NBr and C₁₀H₄O₈ groups, and the shortest contact between those is H–O at 1.60 Å. Between atoms other than H it is O–N at 2.66 Å.", "No moments survive from a start with parallel spins.", "The band gap is indirect, from the zone-boundary point k = (0.5, 0, 0) to the zone-boundary point k = (0.5, −0.5, 0). The least direct gap lies at the zone-boundary point k = (0.5, −0.5, 0). Here k is in the reciprocal axes of the conventional cell."]}, "run_times": {"relaxation_and_ground_state": ["The learned potential PET-MAD, first guess at the structure, which DFT may not use (74 atoms): 78 s on 4 vCPUs (AMD EPYC).", "r²SCAN+rVV10 single point, 2 runs (74 atoms, 12 k-points, spin-polarised): 21 to 32 s each on 16 vCPUs (Intel Xeon).", "r²SCAN+rVV10 relaxation, 4 runs (74 atoms): from 18 s (18 k-points, 2 steps) to 62 s (12 k-points, 14 steps) on 16 vCPUs (Intel Xeon), summing to 3.0 min.", "r²SCAN+rVV10 single point with band energies, 2 runs (74 atoms, 18 k-points): 51 s (bands at 46 k-points) and 61 s (bands at 78 k-points) on 16 vCPUs (Intel Xeon).", "Together these used 97 vCPU-minutes."]}}